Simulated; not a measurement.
{"formula": "Na3YPu2S6", "space_group": "C2/m", "property": "magnetic ground state among collinear orders", "method": {"name": "r²SCAN", "program": "dft", "known_error": "On compounds of Ce, Yb and the actinides in our tests, it told rightly whether a magnet has a net moment or is an antiferromagnet in 29 of 41, and gave moments to 30 of 43 that have no magnetic order."}, "notes": ["The moments are spins alone, and a site's is that within a sphere whose radius is about 0.4 of its atom's shortest bond.", "A label such as S1 counts that element's sites, in the structure's order.", "The values with spin–orbit coupling rest on a further run, with no atom moved and the spins started along c. All the others leave it out. A small change in an actinide's spin doesn't show that the coupling matters little.", "A partly filled 5f shell has several states in r²SCAN, and a calculation can end in one that is up to 0.1 eV per atom above the lowest, with another gap and another ranking of the magnetic orders.", "The moments on plutonium are the spins alone, without the orbital moment, which opposes the spin and is usually as large or larger. The real moments on plutonium, and their order, may be quite different, or they may vanish. With five 5f electrons plutonium's real moment is about 1 μB at most, and with six it is zero, so a larger spin here doesn't mean a larger real moment.", "r²SCAN puts the filled 5f levels of plutonium too high and the empty ones too low, so the real gap may be much wider than r²SCAN's."], "caution": "Some of these results are doubtful; see the notes after them.", "structure": {"cell": {"a": 7.048, "b": 12.124, "c": 6.999, "beta": 109.59}, "sites": [["Na", "2a", 0, 0, 0], ["Na", "4g", 0, 0.3336, 0], ["Y", "2d", 0, 0.5, 0.5], ["Pu", "4h", 0, 0.1669, 0.5], ["S", "4i", 0.2487, 0, 0.7291], ["S", "8j", 0.2406, 0.3359, 0.7307]], "relaxed_in": "r²SCAN", "starting_structure": "a calculated one from the Alexandria database"}, "values": {"magnetic_order": "ferromagnetic", "kind_of_order_is_decided_in_this_method": false, "net_moment_μB_per_formula_unit": 10.0, "magnetisation_T": 0.41, "site_moments_μB": {"Pu": 4.73, "S1": -0.04, "S2": -0.04}, "with_spin_orbit": {"sizes_of_spin_moments_μB": {"Pu": 4.56}, "net_spin_moment_μB_per_formula_unit": 9.71}, "without_it_on_the_same_k_points": {"sizes_of_spin_moments_μB": {"Pu": 4.73}, "net_spin_moment_μB_per_formula_unit": 10.0}, "list_of_orders": [{"order": "parallel spins", "energy_meV_per_magnetic_atom": 0}, {"order": "spins opposed in none of the Pu–Pu pairs at 4.06 Å and half at 7.00 Å", "energy_meV_per_magnetic_atom": 0.3}, {"order": "spins opposed in 1/3 of the Pu–Pu pairs at 4.06 Å and 5/8 at 7.00 Å", "energy_meV_per_magnetic_atom": 1.4}, {"order": "spins opposed in 1/3 of the Pu–Pu pairs at 4.06 Å and 3/8 at 7.00 Å", "energy_meV_per_magnetic_atom": 1.7}, {"order": "spins opposed in all of the Pu–Pu pairs at 4.06 Å and 1/4 at 7.00 Å", "energy_meV_per_magnetic_atom": 8.1}]}, "ground_state": {"method": "r²SCAN", "program": "dft", "energy_above_hull_meV_per_atom": 0}, "notes_on_the_results": {"notes": ["By their coarse meshes of k-points, the list's energies can be several meV off.", "The magnetic order is undecided, since the lowest states are too close to rank with confidence. One of them has opposed spins and no net moment, and the values are for another.", "This is the lowest state found from 12 collinear starts. The list's distances and energies, per Pu, are from rougher runs with fewer k-points, on the structure relaxed from parallel spins. The gap depends on the order: in r²SCAN and on the same k-points, another state, with opposed spins and no net moment, has a gap that is 0.23 eV wider. The list leaves out further states, from +4.8 up."]}}